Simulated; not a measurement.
{"formula": "Na4CdTl3", "space_group": "P-4m2", "property": "Bader charges", "method": {"name": "r²SCAN, with Bader's analysis of the density", "program": "our DFT code", "known_error": "In our tests on over 100 crystals, our DFT code's and VASP's mean charges of an element differed by 0.01 e in the median, and by about 0.3 e at most, in perchlorates, where our DFT code's match a calculation with all the electrons."}, "notes": ["Sites are numbered by element in the order of the structure's list, and are given only where an element's atoms differ by 0.05 e or more.", "A Bader charge is not an oxidation state: in a salt it's usually smaller, and in an alloy it also counts how the atoms share the space.", "Our own script averages the atoms' charges, and gives any maximum of the density on a bond between two like atoms of a non-metal or metalloid to those atoms.", "Electrons between the atoms, as in an electride, count as an atom's unless the density has a maximum there.", "The values leave out spin–orbit coupling."], "values": {"mean_charges_e": {"Na": 0.77, "Cd": -0.59, "Tl": -0.83}, "charges_of_unlike_sites_e": {"Tl1": -0.77, "Tl2": -0.87}, "mean_basin_volumes_Å3": {"Na": 10.8, "Cd": 36.2, "Tl": 41.6}}, "structure": {"cell": {"a": 5.213, "c": 7.506}, "sites": [["Na", "1a", 0, 0, 0], ["Na", "1c", 0.5, 0.5, 0.5], ["Na", "2g", 0, 0.5, 0.2496], ["Cd", "1b", 0.5, 0.5, 0], ["Tl", "1d", 0, 0, 0.5], ["Tl", "2g", 0, 0.5, 0.7563]], "relaxed_in": "r²SCAN", "starting_structure": "a calculated one from the Open Quantum Materials Database"}, "ground_state": {"method": "r²SCAN", "program": "our DFT code", "energy_above_hull_meV_per_atom": 0, "magnetic_order": "none"}, "run_times": {"this_property": ["Our DFT code, r²SCAN single point with Bader charges (8 atoms, 490 k-points): 39 s on 4 vCPUs (Intel Xeon)."]}}